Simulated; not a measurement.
{"formula": "BaTeF6", "space_group": "Fdd2", "property": "spin–orbit splittings at the band edges", "method": {"name": "r²SCAN with spin–orbit coupling", "program": "dft", "known_error": "In our tests on 11 semiconductors with no atom heavier than tellurium, r²SCAN's split-off energies were typically 5% under the measured ones (in Carrier and Wei, arXiv:cond-mat/0403409), while its gaps are usually too narrow, and its spin splittings have had only one test against measurement (Sakano et al., arXiv:1205.3005)."}, "notes": ["The bands, and so the gap, were made self-consistent with spin–orbit coupling, with no atom moved.", "Coordinates of k are in the reciprocal axes of the conventional cell.", "The remaining notes are on the crystal's structure and ground state.", "The gap of a halide in r²SCAN is typically 25 to 35% too narrow, by our tests.", "With spin–orbit coupling a gap in r²SCAN is usually too narrow, so it needn't be nearer the real one than the gap without."], "caution": "The crystal's structure or ground state is in some doubt; see the notes after the results.", "values": {"r²SCAN_gap_without_the_coupling_eV": 6.03, "r²SCAN_gap_with_the_coupling_eV": 5.83, "valence_top_at": "near k = (0, 0.83, 0)", "conduction_bottom_at": "near k = (0.02, 0.48, 0.02)", "valence_spin_splitting_meV": 8, "conduction_spin_splitting_meV": 180, "conduction_spin_splitting_coefficient_α_eV_Å": 0.53}, "structure": {"cell": {"a": 15.105, "b": 15.254, "c": 8.956}, "sites": [["Ba", "16b", 0.0766, 0.116, 0], ["Te", "16b", 0.1061, 0.1433, 0.5613], ["F", "16b", 0.0053, 0.1584, 0.7067], ["F", "16b", 0.0186, 0.3932, 0.7512], ["F", "16b", 0.0848, 0.2657, 0.4949], ["F", "16b", 0.0831, 0.4482, 0.4594], ["F", "16b", 0.0901, 0.4572, 0.9697], ["F", "16b", 0.1096, 0.2992, 0.9553]], "relaxed_in": "r²SCAN", "starting_structure": "a measured one from the Crystallography Open Database"}, "ground_state": {"method": "r²SCAN", "program": "dft", "energy_above_hull_meV_per_atom": 0, "magnetic_order": "none"}, "notes_on_the_results": {"notes": ["Without the coupling, neither edge is a threefold level that lies clear of the other bands, so no split-off energy is given.", "Spins at the valence edge: the band's two branches lie 7.6 meV apart. The edge lies 0.069 Å⁻¹ from the zone-boundary point k = (0, 1, 0), where time reversal makes them meet, and 4.6 meV higher than the band there. At that point the level is fourfold, or nearly, so no one linear coefficient describes it. In the directions that were tried, a step of 0.004 Å⁻¹ parts the two levels nearest the gap as an α of up to 0.15 eV Å would, which doesn't count.", "Spins at the conduction edge: the band's two branches lie 178 meV apart. The edge lies 0.198 Å⁻¹ from Γ, where time reversal makes them meet, and 51 meV lower than the band there. Near Γ they part by 2αk, with a linear coefficient α of 0.53 eV Å along [0 1 0] and next to nothing across it. The spins keep mostly to one axis, along [1 0 0]. Their component along it makes up 100% of their squared length, with each direction of k weighted by its splitting squared. Rashba's pattern makes up 49% of the spins' squared length, with the same weights.", "The remaining notes are on the crystal's structure and ground state.", "The ground state's band edges weren't searched for again with spin–orbit coupling, so its gap with that may be too wide."]}, "run_times": {"this_property": ["r²SCAN+SOC single point with band energies (32 atoms, 3×3×3 k-mesh, with a search for the band edges over many further k-points): 2.1 min on 16 vCPUs (AMD EPYC)."]}}